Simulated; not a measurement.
{"formula": "La4CSeS2", "space_group": "P2/m", "property": "Bader charges", "method": {"name": "r²SCAN+rVV10, with Bader's analysis of the density", "program": "our DFT code", "known_error": "In our tests on over 100 crystals, our DFT code's and VASP's mean charges of an element differed by 0.01 e in the median, and by about 0.3 e at most, in perchlorates, where our DFT code's match a calculation with all the electrons."}, "notes": ["Sites are numbered by element in the order of the structure's list, and are given only where an element's atoms differ by 0.05 e or more.", "A Bader charge is not an oxidation state: in a salt it's usually smaller, and in an alloy it also counts how the atoms share the space.", "Our own script averages the atoms' charges, and gives any maximum of the density on a bond between two like atoms of a non-metal or metalloid to those atoms.", "Electrons between the atoms, as in an electride, count as an atom's unless the density has a maximum there."], "structure": {"cell": {"a": 7.139, "b": 4.096, "c": 7.267, "beta": 108.96}, "sites": [["La", "2m", 0.2412, 0, 0.7738], ["La", "2n", 0.2266, 0.5, 0.2206], ["C", "1a", 0, 0, 0], ["Se", "1f", 0, 0.5, 0.5], ["S", "1e", 0.5, 0.5, 0], ["S", "1g", 0.5, 0, 0.5]], "relaxed_in": "r²SCAN+rVV10", "starting_structure": "a calculated one from the Alexandria database"}, "values": {"mean_charges_e": {"La": 1.62, "C": -2.1, "Se": -1.42, "S": -1.48}, "charges_of_unlike_sites_e": {"La1": 1.59, "La2": 1.65, "S1": -1.52, "S2": -1.44}, "mean_basin_volumes_Å3": {"La": 22.4, "C": 22.8, "Se": 30.4, "S": 29.1}}, "ground_state": {"method": "r²SCAN+rVV10", "program": "our DFT code", "energy_above_hull_meV_per_atom": 38, "magnetic_order": "none"}, "run_times": {"this_property": ["Our DFT code, r²SCAN+rVV10 single point with Bader charges (8 atoms, 420 k-points): 16 s on 16 vCPUs (AMD EPYC)."]}}